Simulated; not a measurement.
{"formula": "Li2CdZrSe4", "space_group": "P2/m", "property": "refractive index and optical absorption", "method": {"name": "r²SCAN by independent particles, moved to HSE06's gap, without excitons, local fields, phonons or spin–orbit coupling", "program": "dft", "known_error": "In our tests on 54 crystals with direct gaps over 1.2 eV, it missed the refractive index measured below the gap by 3% on average, while Abbe numbers were about a quarter too high, and absorption near the edge was often only half the measured."}, "notes": ["The onsets share the error of HSE06's gap. In our tests on 150 semiconductors to which it gave 1 to 4 eV, HSE06 missed the measured gap by 0.3 eV on average, and was up to about 1 eV too narrow in ionic ones.", "Coordinates of k are in the reciprocal axes of the conventional cell."], "caution": "Some of these results are doubtful; see the notes after them.", "values": {"refractive_index_at_long_wavelengths": 2.87, "electronic_permittivity": 8.23, "refractive_index_at_589_nm": 3.39, "refractive_index_at_589_nm_by_polarisation": {"at 30° from a": 3.05, "along b": 3.41, "at 10° from c": 3.68}, "birefringence_at_long_wavelengths": 0.293, "birefringence_at_589_nm": 0.629, "abbe_number": null, "onset_of_direct_absorption_at_1_per_μm_eV": 1.37, "onset_above_band_gap_eV": 0.25, "onset_of_direct_absorption_at_10_per_μm_eV": 2.35, "direct_absorption_at_589_nm_per_μm": 3.5, "efficiency_of_an_ideal_solar_cell_0.5_μm_thick_by_direct_absorption_percent": 25.7}, "structure": {"cell": {"a": 6.82, "b": 3.901, "c": 6.879, "beta": 110.07}, "sites": [["Li", "1a", 0, 0, 0], ["Li", "1f", 0, 0.5, 0.5], ["Cd", "1e", 0.5, 0.5, 0], ["Zr", "1g", 0.5, 0, 0.5], ["Se", "2m", 0.2601, 0, 0.7422], ["Se", "2n", 0.2494, 0.5, 0.2676]], "relaxed_in": "r²SCAN", "starting_structure": "a calculated one from the Alexandria database"}, "ground_state": {"method": "r²SCAN", "program": "dft", "energy_above_hull_meV_per_atom": 59, "magnetic_order": "none"}, "notes_on_the_results": {"notes": ["Every transition is moved up by 0.40 eV, which makes the least direct gap 1.17 eV, as in HSE06. The band gap in HSE06 is 1.12 eV, and without phonons nothing is absorbed between the two.", "The transition across r²SCAN's least direct gap, at the zone-boundary point k = (0.5, 0, −0.5), is weak: its Kane energy 2|p|²/m is 0.06 eV, as a mean over polarisations. The first transition at that point whose mean Kane energy is 1 eV or more lies 1.28 eV higher.", "Some polarisation reaches 1 per μm at 1.26 eV, and at 2.11 eV all of them do, a spread of 0.84 eV. The first polarisation lies along b and the last at 34° from c, 90° apart.", "Up to 8 eV, the mean ε₂, smoothed by 0.1 eV, has peaks of 11 at 3.0 eV and 10 at 5.9 eV.", "Light of 589 nm lies above the direct gap, so the index there is the real part of a complex one, which we haven't tested and which can change fast with the wavelength. The mean index rises by 0.5064 from 656 to 486 nm, for an Abbe number of 4.7, which doesn't count, since the crystal absorbs at or near those wavelengths.", "Sunlight (AM1.5G) offers 43.7 mA/cm² above the band gap of 1.12 eV, of which a film 500 nm thick on a mirror, with no reflection at its front, absorbs 33.9. With only the radiative loss of a perfect absorber with that gap, a film's efficiency would be 25.7%.", "The remaining notes are on the crystal's structure and ground state.", "At its size, the gap in r²SCAN is typically 20 to 40% too narrow, by our tests, and can be under half the real one."]}, "run_times": {"this_property": ["HSE06 single point with band energies (8 atoms, 96 k-points, bands at 1 k-point): 19 s on 16 vCPUs (Intel Xeon).", "r²SCAN single point with independent-particle optics (8 atoms, 225 k-points, 90 bands, k·p interpolation between the k-points): 60 s on 4 vCPUs (Intel Xeon).", "r²SCAN single point with independent-particle optics (8 atoms, 225 k-points, 1 k-point for the optics, 18 empty bands): 25 s on 4 vCPUs (Intel Xeon).", "Together these used 11 vCPU-minutes."]}}